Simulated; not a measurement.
{"title": "Diffusion of Cu through Ta, by vacancies", "series": ["Cu in elemental metals, on the host's site", "Guests in Ta, on the host's site"], "method": "Plane-wave PAW DFT in our DFT code, in a neutral periodic cell of the ideal crystal, of fixed size, at 0 K, with no zero-point energy or spin–orbit coupling. The learned potential PET-OMat-S 1.0 proposed starting structures, and gives none of the values. r²SCAN relaxed them with quicker settings: a 2×2×2 k-mesh, a smearing of 0.2 eV, coarser grids, larger cores for a host's late metals, and plane waves that fade out around 390 eV. r²SCAN's energies are single points at those structures, on a 5×5×5 mesh (interpolated from a coarser one) with that cutoff at 450 eV and a search for lower electronic and magnetic states, and are extrapolated from a smearing of 0.1 eV to none. PBEsol, RPBE and optB86b-vdW gave single points on the coarse mesh, with spin only where r²SCAN has moments and with those structures stretched to each one's own lattice, and take r²SCAN's correction for the mesh. Tantalum has 13 valence electrons.", "search": "The potential found 4 forms and tried 22 paths between them. r²SCAN then made 4 relaxations, screened the saddles that could matter by single points, and made 2 climbing-image elastic bands, from bent starts. No saddle's vibrations were calculated. The search allows one vacancy, within 5.2 Å of the guest, and at most one host atom on a wrong site, so it leaves out clusters of vacancies. This is diffusion through the perfect lattice, while in a real film grain boundaries are often much faster.", "definitions": "The migration barrier is the highest saddle of the lowest path found on which the guest can travel without end, over the defect's lowest form. The pair has to travel as a whole, so the vacancy must also get round the guest, or leave it and come back. A binding energy is positive where the two attract. The activation energies are the highest saddle over the lone guest on its site, with and without the cost of making the vacancy, and hold at low temperature while few guests are paired. But where a vacancy costs less than the binding energy, most guests on these sites are paired in equilibrium, so the one with equilibrium vacancies counts from the pair, and equals the migration barrier. Clusters aren't allowed for. A guest that prefers another sort of site has to pay that difference too. A removed host atom joins the host. A relaxation volume is by how much the defect would swell a free crystal, and directions are on the conventional cell's three axes.", "known_errors": "Against measurements, the main method's activation energies were 7% off on average (0.23 eV, and at worst 32% too low, for Pt in Pt) for self-diffusion in 9 metals, and 6% off on average (0.22 eV, and at worst 17% too high, for Al in Zr) for 14 solutes in Ni, W, Ti and Zr. Differences between guests in one host were off by 0.28 eV, which is 74% of their mean size, and 10 of the 11 over 0.3 eV had the right sign. That misses our mark for the differences. The barrier wasn't checked apart from the other terms. In tests, a final mesh 1.6 times as dense moved 9 barriers by 0.01 eV on average (0.4% of their size, and 0.03 eV at most), and 21 vacancies' formation energies by 0.03 eV on average (1.4% of their size, and 0.13 eV at most). Cells of twice the size moved 14 barriers by 0.09 eV on average (3.0% of their size, and 0.39 eV at most), and 12 vacancies' formation energies by 0.07 eV on average (2.3% of their size, and 0.29 eV at most). VASP in our DFT code's place moved 7 barriers by 0.01 eV on average (0.3% of their size, and 0.02 eV at most), and 4 vacancies' formation energies by 0.01 eV on average (0.3% of their size, and 0.02 eV at most). The search can miss a lower path or form. Of 53 routes that a test searched again, twice as hard and with other potentials, 4 ended with a saddle or a resting form over 0.1 eV lower, and 2 with one that much higher, by up to 23% of the barrier. Binding energies are less sure in proportion. The denser mesh moved 7 of them by 0.03 eV on average (9% of their size, and 0.06 eV at most), and the larger cells moved 10 by 0.04 eV (10%, and 0.14 eV at most).", "host": {"name": "Ta", "structure": "body-centred cubic", "space_group": "Im-3m (229)", "r²SCAN lattice constants, Å": [3.305, 3.305, 3.305], "r²SCAN bulk modulus, GPa": 201, "supercell": "108 sites, at least 14.02 Å from their images"}, "values": {"migration barrier, eV": {"r²SCAN": 1.17, "PBEsol": 1.04, "RPBE": 0.98, "optB86b-vdW": 0.98}, "vacancy's formation energy, eV": {"r²SCAN": 3.17, "PBEsol": 3.27, "RPBE": 2.95, "optB86b-vdW": 3.19}, "activation energy with equilibrium vacancies, eV": {"r²SCAN": 3.93, "PBEsol": 3.92, "RPBE": 3.56, "optB86b-vdW": 3.79}, "binding energy of the lowest pair, eV": {"r²SCAN": 0.41, "PBEsol": 0.39, "RPBE": 0.37, "optB86b-vdW": 0.38}, "activation energy at a fixed concentration of vacancies, eV": {"r²SCAN": 0.76, "PBEsol": 0.65, "RPBE": 0.61, "optB86b-vdW": 0.61}, "r²SCAN binding energy of a pair 4.67 Å apart, partly with the quicker settings, eV": -0.01, "the path's highest hop that moves the guest": {"in which": "the guest moves 2.98 Å", "its top over the lowest pair, eV": {"r²SCAN": 1.17, "PBEsol": 1.04, "RPBE": 0.98, "optB86b-vdW": 0.98}}, "directions": "That barrier is for travel in all three dimensions.", "agreement": "r²SCAN, PBEsol, RPBE and optB86b-vdW put the migration barrier from 0.98 to 1.17 eV, a spread of 16% of r²SCAN's value."}, "rates": {"about": "Each is log₁₀ of a rate in s⁻¹, as ν exp(−E/kT) with that functional's energy. ν is 2.5 THz, the frequency in a sine-shaped well of the limiting hop's r²SCAN height, length and mass. That leaves out the entropy and the number of equivalent hops, which can add two or more decades, and an error of 0.1 eV is 0.75 decades at 400 °C.", "one pair's passages over the highest saddle": {"100 °C": {"r²SCAN": -3.4, "PBEsol": -1.6, "RPBE": -0.9, "optB86b-vdW": -0.9}, "400 °C": {"r²SCAN": 3.7, "PBEsol": 4.6, "RPBE": 5.0, "optB86b-vdW": 5.0}, "800 °C": {"r²SCAN": 6.9, "PBEsol": 7.5, "RPBE": 7.8, "optB86b-vdW": 7.8}}, "one guest atom's, with equilibrium vacancies": {"100 °C": {"r²SCAN": -40.6, "PBEsol": -40.6, "RPBE": -35.7, "optB86b-vdW": -38.8}, "400 °C": {"r²SCAN": -17.0, "PBEsol": -17.0, "RPBE": -14.3, "optB86b-vdW": -16.0}, "800 °C": {"r²SCAN": -6.0, "PBEsol": -6.0, "RPBE": -4.3, "optB86b-vdW": -5.4}}}, "the lowest form, in r²SCAN": {"form": "The guest is on a site of Ta, 0.09 Å from its centre. Empty site: Ta (3.4 Å from the guest).", "guest's nearest atoms' distances, Å": {"Ta": [2.83, 2.83, 2.83, 2.83, 2.84, 2.84, 2.84, 2.84, 3.22, 3.27, 3.27, 3.27, 3.27]}, "guest's Bader charge, e": -0.91, "guest's Bader volume, Å³": 16.8, "guest's moment, μB": 0.0, "relaxation volume, Å³": -13.6, "atoms around the guest (x y z from it, Å)": "Ta -1.58 1.66 -1.66; Ta -1.58 1.66 1.66; Ta -1.58 -1.66 -1.66; Ta -1.58 -1.66 1.66; Ta 1.80 1.55 -1.56; Ta 1.80 1.56 1.56; Ta 1.80 -1.56 1.56; Ta 1.80 -1.56 -1.56; Ta -3.22 0.00 0.00; Ta 0.09 3.27 0.00; Ta 0.09 0.00 -3.27; Ta 0.09 -3.27 0.00; Ta 0.09 0.00 3.27"}, "the highest saddle, in r²SCAN": {"on a hop in which": "the guest moves 2.98 Å", "guest's nearest atoms' distances, Å": {"Ta": [2.73, 2.73, 2.74, 2.74, 2.75, 2.75, 3.41, 3.41, 3.42, 3.42, 3.43, 3.43]}, "guest's Bader charge, e": -0.6, "guest's Bader volume, Å³": 17.1, "guest's moment, μB": 0.0, "relaxation volume, Å³": -11.5, "atoms around the guest (x y z from it, Å)": "Ta 0.76 0.76 2.51; Ta -0.77 2.51 0.76; Ta 2.51 -0.77 0.76; Ta -2.52 0.76 -0.78; Ta 0.76 -2.52 -0.77; Ta -0.77 -0.77 -2.52; Ta 2.35 2.35 0.72; Ta -2.36 0.73 2.35; Ta 2.36 -0.74 -2.37; Ta -2.36 -2.36 -0.74; Ta 0.74 -2.37 2.36; Ta -0.74 2.37 -2.38"}, "path": {"about": "Energies here are r²SCAN's with the quicker settings, over form A, which is the lowest with the final ones. These hops can be repeated without end, and each round advances the guest by 1.65 Å along [0 1 0] on average.", "forms": {"A": {"energy, eV": 0.0, "form": "The guest is on a site of Ta, 0.09 Å from its centre. Empty site: Ta (3.4 Å from the guest)."}, "B": {"energy, eV": 0.37, "form": "The guest is on a site of Ta, 0.06 Å from its centre. Empty site: Ta (2.9 Å from the guest)."}}, "hops": [{"from": "A", "to": "B", "in which": "an atom of Ta moves 2.53 Å", "top, eV": 0.93}, {"from": "B", "to": "B", "in which": "the guest moves 2.98 Å", "top, eV": 1.1}, {"from": "B", "to": "A", "in which": "an atom of Ta moves 2.53 Å", "top, eV": 0.93}]}, "run_times": ["r²SCAN relaxation of the perfect supercell, in our DFT code (108 atoms): 93 s on 16 vCPUs (AMD EPYC).", "r²SCAN single points at the full cutoff, on the fine mesh with a search for lower electronic states, and on the coarse mesh, in our DFT code, 6 runs (107 to 108 atoms): 744 to 1,041 s each on 16 vCPUs (AMD EPYC).", "single points in PBEsol, RPBE, optB86b-vdW, in our DFT code, 4 runs (107 to 108 atoms): 172 to 671 s each on 8 vCPUs (AMD EPYC).", "relaxations of a reference crystal or molecule in each functional, in our DFT code, 4 runs (1 atoms): 5 to 11 s each on 8 vCPUs (AMD EPYC).", "a search for forms and paths with the learned potential PET-OMat-S 1.0, which only proposes structures (107 atoms): 185 s on 8 vCPUs (AMD EPYC).", "a stretch of the search for the lowest path, which is many r²SCAN relaxations and elastic bands, in our DFT code (107 atoms): 823 s on 16 vCPUs (AMD EPYC).", "a search for single sites' forms with the learned potential PET-OMat-S 1.0, which only proposes structures, 2 runs (107 to 108 atoms): 62 to 107 s each on 4 vCPUs (AMD EPYC).", "r²SCAN relaxations of one site, in our DFT code, 2 runs (107 to 108 atoms): 90 to 100 s each on 8 vCPUs (AMD EPYC)."]}